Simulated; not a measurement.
{"formula": "Ge", "space_group": "P4_32_12", "property": "lattice thermal conductivity", "of": {"temperature_K": 600}, "method": {"name": "the phonons' Boltzmann equation with three-phonon, four-phonon and isotope scattering, and wave-like tunnelling between branches, on forces from r²SCAN", "program": "The DFT code, phono3py 4.13 and FourPhonon 1.3, with our own scripts for the force constants", "known_error": "In our test of r²SCAN near 300 K on 44 crystals that are bonded in three dimensions, it lay typically 13% above single crystals' measured values and 50% above polycrystals', and one in ten was off by a factor of 2."}, "notes": ["The conductivity is a mean over directions, for the perfect lattice as it is at 0 K, whether or not that survives to this temperature.", "The force constants were fitted to the forces in 118 randomly displaced supercells.", "The strongest bonds set the cubic forces' share, which says little of a loosely held atom.", "The carriers' medians are weighted by the heat that each mode carries, and that of the free path needn't be the product of the other two. These medians follow whichever modes still carry the heat, so more scattering can raise them.", "Branches are counted from the lowest at each wavevector.", "The phonons' mesh has 729 wavevectors, and a listed mode's share of the heat is that of all its equivalent wavevectors together. The modes nearest Γ also stand for the longer waves that the mesh misses, so their shares, and those of the lowest frequencies, depend on the mesh.", "Tunnelling between branches is in the conductivity, and is left out of the shares of the heat and of the medians.", "Wavevectors q are in the reciprocal axes of the conventional cell.", "The remaining notes are on the crystal's structure and ground state.", "The measured crystal that matches it was made under high pressure, and may be only metastable at normal pressure.", "A real form can lie above another if it is made at high pressure or temperature. DFT can also misrank two forms, as r²SCAN puts rutile above anatase, and hcp Co above bcc."], "caution": "The crystal's structure or ground state is in some doubt; see the notes after the results.", "values": {"conductivity_W_per_m_K": 8.2, "conductivity_by_axis_W_per_m_K": {"a": 9.1, "b": 9.1, "c": 6.5}, "isotopically_pure_conductivity_W_per_m_K": 8.3, "conductivity_in_100_nm_grains_W_per_m_K": 3.5, "conductivity_by_axis_within_one_100_nm_grain_W_per_m_K": {"a": 4.0, "b": 4.0, "c": 2.6}, "frequency_below_which_heat_is_carried_in_100_nm_grains_cm-1": {"50%": 59, "90%": 132}, "percent_of_heat_by_the_lowest_three_branches_in_100_nm_grains": 70, "lattice_thermal_diffusivity_mm2_per_s": 4.2, "isochoric_heat_capacity_MJ_per_m3_K": 1.95, "heat_carriers": {"median_free_path_nm": 160, "median_speed_km_per_s": 2.7, "median_lifetime_ps": 49, "percent_of_heat_capacity_that_carries_half_the_heat": 0.37}, "frequency_below_which_heat_is_carried_cm-1": {"50%": 41, "90%": 87}, "percent_of_heat_by_frequency_cm-1": {"0 to 20": 15, "20 to 40": 30, "40 to 60": 31, "60 to 80": 13, "80 to 100": 2, "100 to 120": 2, "120 to 140": 3, "over 140": 4}, "percent_of_heat_by_branch": {"1": 36, "2": 24, "3": 26, "4": 3, "5": 1, "6": 0, "7 to 36": 10}, "modes_that_carry_the_most_heat": [{"branch": 1, "at": "q = (1/9, 0, 0)", "equivalent_wavevectors": 4, "frequency_cm-1": 17, "speed_km_per_s": 2.7, "lifetime_ps": 530, "percent_of_heat": 8.5}, {"branch": 3, "at": "q = (1/9, 0, 0)", "equivalent_wavevectors": 4, "frequency_cm-1": 33, "speed_km_per_s": 5.2, "lifetime_ps": 75, "percent_of_heat": 4.5}, {"branch": 3, "at": "q = (1/9, 0, 1/9)", "equivalent_wavevectors": 8, "frequency_cm-1": 40, "speed_km_per_s": 4.8, "lifetime_ps": 50, "percent_of_heat": 4.1}, {"branch": 3, "at": "q = (0, 0, 1/9)", "equivalent_wavevectors": 2, "frequency_cm-1": 21, "speed_km_per_s": 4.0, "lifetime_ps": 290, "percent_of_heat": 4.0}, {"branch": 1, "at": "q = (1/9, 0, 1/9)", "equivalent_wavevectors": 8, "frequency_cm-1": 23, "speed_km_per_s": 2.6, "lifetime_ps": 160, "percent_of_heat": 4.0}, {"branch": 2, "at": "q = (1/9, 0, 1/9)", "equivalent_wavevectors": 8, "frequency_cm-1": 23, "speed_km_per_s": 2.7, "lifetime_ps": 140, "percent_of_heat": 3.6}, {"branch": 3, "at": "q = (1/9, 1/9, 0)", "equivalent_wavevectors": 4, "frequency_cm-1": 43, "speed_km_per_s": 4.7, "lifetime_ps": 75, "percent_of_heat": 3.0}, {"branch": 2, "at": "q = (1/9, 0, 0)", "equivalent_wavevectors": 4, "frequency_cm-1": 19, "speed_km_per_s": 3.0, "lifetime_ps": 150, "percent_of_heat": 3.0}], "heat_capacity_weighted_anharmonic_linewidth_percent_of_frequency": 1.3, "cubic_forces_at_classical_thermal_displacements_percent_of_harmonic": 24, "four_phonon_percent_of_heat_carrying_phonons_scattering": 11, "tunnelling_percent_of_conductivity": 2}, "structure": {"cell": {"a": 5.948, "c": 7.09}, "sites": [["Ge", "4a", 0.0846, 0.0846, 0], ["Ge", "8b", 0.1272, 0.6692, 0.9944]], "relaxed_in": "r²SCAN", "starting_structure": "a measured one from the Crystallography Open Database"}, "ground_state": {"method": "r²SCAN", "program": "dft", "energy_above_hull_meV_per_atom": 177, "magnetic_order": "none"}, "notes_on_the_results": {"notes": ["The conductivity would be 13% higher without four-phonon scattering, and 1% lower in the relaxation-time approximation.", "Our own correction for the longest sound waves, which phono3py's mesh samples poorly, gives 17% of the conductivity.", "The grains' walls are taken to scatter every phonon. The conductivity in grains includes 0.13 W/(m K) of tunnelling, which was calculated again with the walls' scattering added to the modes' widths. The values by axis within one grain include tunnelling.", "By the fitted force constants, the lowest optical mode at Γ is 60 cm⁻¹, moving the atoms mostly perpendicular to c; and the lowest mode of the waves that double the cell, at Z, is 56 cm⁻¹, moving the atoms mostly perpendicular to c.", "A separate calculation of its harmonic spectrum, by frozen waves, found no imaginary mode at its own wavevectors.", "The remaining notes are on the crystal's structure and ground state.", "Another structure of this formula, a measured one (COD 9011999) in space group Fd-3m, lies 176 meV per atom below the crystal.", "At its size, the gap in r²SCAN is typically 20 to 40% too narrow, by our tests, and can be under half the real one."]}, "run_times": {"this_property": ["Drawing of randomly displaced supercells: 2 s on 4 vCPUs (AMD EPYC).", "r²SCAN single point, 104 runs: from 9 s (48 atoms, 6 k-points) to 40 s (60 atoms, 18 k-points) on 16 vCPUs (AMD EPYC), summing to 28 min.", "r²SCAN single point, 18 runs (36 atoms): from 18 s (2×2×2 k-mesh) to 39 s (9 k-points) on 4 vCPUs (AMD EPYC), summing to 8.5 min.", "phono3py and FourPhonon, phonon Boltzmann transport with three-phonon scattering and randomly sampled four-phonon processes, after a fit of force constants to given forces (12 atoms, 729 three-phonon q-points): 3.5 min on 16 vCPUs (AMD EPYC).", "Together these used 8.9 vCPU-hours."]}}